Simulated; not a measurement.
{"formula": "NiV2Te5", "space_group": "Cmcm", "property": "relaxed structure and formation energy", "method": {"name": "r²SCAN+rVV10", "program": "dft", "known_error": "On layered crystals in our tests, it missed measured formation enthalpies by 0.08 eV per atom and volumes by 1.9% on average. Its competing phases and elements may have used any of our builds. Put on one zero, their energies agreed within 0.13 meV per atom in nine of ten, but about one magnetic run in fifty ended in another state."}, "notes": ["The values with spin–orbit coupling rest on a further run, with no atom moved and the spins started along c. All the others leave it out.", "The hull is built from a list of measured and predicted phases of these elements, in the same method. Most of those were relaxed by a learned potential and then loosely by DFT, which in a few left the potential's cell as it was.", "In our tests the cohesive energies of 22 transition metals missed by 0.4 eV per atom on average, and a compound carries its elements' errors in proportion.", "The states at the Fermi level are averaged over about 0.1 eV.", "A label such as Te1 counts that element's sites, in the structure's order.", "The formation energy is relative to ferromagnetic fcc Ni, bcc V and trigonal Te.", "Our list of phases has no other structure of this formula, so none was compared.", "r²SCAN+rVV10 can give a metal moments that are too large, or that the real one lacks, and can choose the wrong order."], "structure": {"cell": {"a": 3.562, "b": 13.835, "c": 16.454}, "sites": [["Ni", "4c", 0, 0.2089, 0.25], ["V", "8f", 0, 0.2758, 0.6124], ["Te", "4c", 0, 0.8322, 0.25], ["Te", "8f", 0, 0.0847, 0.143], ["Te", "8f", 0, 0.3514, 0.0434]], "relaxed_in": "r²SCAN+rVV10", "before_relaxation": {"source": "a guess, made by putting other elements into a known structure and scaling its cell", "space_group": "Cmcm", "cell": {"a": 3.607, "b": 13.768, "c": 16.131}, "sites": [["Ni", "4c", 0, 0.203, 0.25], ["V", "8f", 0, 0.2782, 0.6106], ["Te", "4c", 0, 0.8214, 0.25], ["Te", "8f", 0, 0.0878, 0.1389], ["Te", "8f", 0, 0.3488, 0.0493]]}}, "values": {"formation_energy_eV_per_atom": -0.369, "energy_above_hull_meV_per_atom": 93, "cohesive_energy_eV_per_atom": 3.78, "band_gap_eV": 0.0, "states_at_fermi_level_per_eV_per_atom": 0.68, "unenhanced_sommerfeld_coefficient_mJ_per_K2_per_mol_of_atoms": 1.6, "density_g_per_cm3": 6.54, "volume_Å3_per_atom": 25.34, "magnetic_order": "antiferromagnetic", "kind_of_order_is_decided_in_this_method": true, "net_moment_μB_per_formula_unit": 0.0, "formation_energy_with_spin_orbit_eV_per_atom": -0.367, "band_gap_with_spin_orbit_eV": 0.0, "states_at_fermi_level_with_spin_orbit_per_eV_per_atom": 0.68, "dimensions_of_bonding": 2, "is_polar": false, "nearest_neighbours_Å": {"Ni–Te": 2.46, "V–Te": 2.67}, "neighbours": {"Ni": "4 Te (2 at 2.46 and 2 at 2.47 Å) and 4 V at 2.89 Å [NiTe₄ tetrahedron, angles 91 to 119°]", "V": "6 Te at 2.67 to 2.77 Å and 2 Ni at 2.89 Å [VTe₆ octahedron, angles 81 to 104°]", "Te1": "2 Ni at 2.47 Å and 2 V at 2.71 Å", "Te2": "1 Ni at 2.46 Å and 2 V at 2.67 Å", "Te3": "3 V (2 at 2.75 and 1 at 2.77 Å)"}, "shortest_distances_of_other_pairs_Å": {"Ni–Ni": 3.56, "V–V": 3.56}, "lowest_mixture_of_other_formulas": [{"formula": "VTe2", "space_group": "Pa-3", "share_of_atoms": 0.75, "formation_energy_eV_per_atom": -0.547, "structure_is_by_analogy": true}, {"formula": "NiTe", "space_group": "R3m", "share_of_atoms": 0.25, "formation_energy_eV_per_atom": -0.208, "structure_is_by_analogy": true}], "energy_above_that_mixture_meV_per_atom": 93}, "notes_on_the_results": {"notes": ["DFT reaches this structure both by itself and after a learned potential has taken the relaxation's first steps. No distortion of lower symmetry was looked for, except any that an order of spins or orbitals brings, so the crystal may be unstable against one.", "Through its 4 Te, Ni shares edges with 4 V, and corners with 2 Ni (Ni–Te–Ni 92°). Through its 6 Te, V shares edges with 2 Ni and 4 V, and a corner with 1 V (V–Te–V 113°).", "The strongest bonds, judged by their lengths, form layers, and the shortest contact between those is Te–Te at 3.91 Å."]}, "run_times": {"relaxation_and_ground_state": ["The learned potential PET-OMat, first guess at the structure, which DFT may not use (16 atoms): 12 s on 4 vCPUs (AMD EPYC).", "r²SCAN+rVV10 single point, 2 runs (16 atoms, 40 k-points, spin-polarised): 2.1 to 4.8 min each on 4 vCPUs (Intel Xeon).", "r²SCAN+rVV10 relaxation, 5 runs (16 atoms, spin-polarised): from 28 s (48 k-points, 4 steps) to 3.3 min (225 k-points, 7 steps) on 16 vCPUs (Intel Xeon), summing to 8.9 min.", "r²SCAN+rVV10 single point (16 atoms, 96 k-points, light settings): 56 s on 4 vCPUs (Intel Xeon).", "r²SCAN+rVV10 single point, 22 runs (spin-polarised, light settings): from 9 s (16 atoms, 96 k-points) to 62 s (32 atoms, 48 k-points) on 16 vCPUs, summing to 11 min.", "r²SCAN+rVV10 single point with band energies (16 atoms, 324 k-points, bands at 168 k-points, spin-polarised): 3.6 min on 16 vCPUs (Intel Xeon).", "r²SCAN+rVV10 single point with density of states (16 atoms, 54 k-points, 432-point k-mesh for the density of states, spin-polarised): 24 s on 16 vCPUs (AMD EPYC).", "r²SCAN+rVV10+SOC single point with density of states (16 atoms, 54 k-points, 432-point k-mesh for the density of states): 66 s on 16 vCPUs (AMD EPYC).", "Together these used 7.2 vCPU-hours."]}}